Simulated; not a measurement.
{"formula": "BiSiTe3", "space_group": "P-31m", "property": "dielectric response", "method": {"name": "r²SCAN perturbation theory for the field, and r²SCAN+rVV10 finite displacements for the vibrations, at 0 K", "program": "dft", "known_error": "In our tests of r²SCAN on salts of Pb or Bi, without spin–orbit coupling, the static permittivity was typically 17% from the measured one and up to 68% (12 crystals), and the electronic permittivity was typically 26% too low where it was over 10 (6 crystals)."}, "notes": ["The indices and the reflectance, at normal incidence, hold well below the gap and above the vibrations, and the polarisability is by Clausius and Mossotti's relation. A single permittivity is a mean over directions, and the single index and the reflectance follow from the mean electronic permittivity. The principal indices are listed lowest first, and the birefringence is their spread.", "Tensors have x along a and y in the plane of a and b, and a Born tensor is that of the atom at its site's listed position, with a row for each direction of the field.", "The listed frequencies are harmonic, at Γ and transverse, with each degenerate set given once. Stability away from Γ wasn't calculated.", "The remaining notes are on the crystal's structure and ground state.", "The ground state's two gaps alone don't show whether spin–orbit coupling has inverted the bands.", "Without spin–orbit coupling, the gap in r²SCAN+rVV10 of a compound of Pb, Bi or Po can be far wider than the real one, as it is in PbTe and Bi₂Te₃.", "With spin–orbit coupling a gap in r²SCAN+rVV10 is usually too narrow, unless the bands are inverted, so it needn't be nearer the real one than the gap without."], "caution": "Some of these results are doubtful; see the notes after them.", "values": {"static_permittivity": 25.9, "electronic_permittivity": 13.3, "ionic_permittivity": 12.6, "refractive_index": 3.64, "principal_refractive_indices": [3.042, 3.907, 3.907], "birefringence": 0.864, "reflectance_below_the_gap": 0.324, "electronic_polarisability_Å3_per_formula_unit": 32.3, "static_permittivity_tensor": [[33.8, 0, 0], [0, 33.8, 0], [0, 0, 10.2]], "electronic_permittivity_tensor": [[15.3, 0, 0], [0, 15.3, 0], [0, 0, 9.26]], "born_charges_e": [{"site": "Bi", "mean": 4.96, "tensor": [[6.33, 0, 0], [0, 6.33, 0], [0, 0, 2.24]]}, {"site": "Si", "mean": 1.74, "tensor": [[2.75, 0, 0], [0, 2.75, 0], [0, 0, -0.28]]}, {"site": "Te", "mean": -2.24, "tensor": [[-3.08, 0, 1.1], [0, -2.98, 0], [0.57, 0, -0.65]]}], "infrared_active_frequencies_cm-1": [70, 74, 79, 107, 138, 240, 345], "permittivity_that_each_adds": [1.26, 0.11, 10.4, 0.19, 0.19, 0.0, 0.52], "other_optical_frequencies_cm-1": [26, 62, 69, 82, 92, 92, 106, 111, 140, 342, 496], "highest_polar_longitudinal_frequency_cm-1": 354}, "structure": {"cell": {"a": 7.294, "c": 7.307}, "sites": [["Bi", "2c", "1/3", "2/3", 0], ["Si", "2e", 0, 0, 0.1583], ["Te", "6k", 0.3265, 0, 0.2724]], "relaxed_in": "r²SCAN+rVV10", "starting_structure": "a calculated one, made by putting other elements into a structure from the Materials Project or the Crystallography Open Database and relaxing it with the learned potential PET-OMat"}, "ground_state": {"method": "r²SCAN+rVV10", "program": "dft", "energy_above_hull_meV_per_atom": 0, "magnetic_order": "none"}, "notes_on_the_results": {"notes": ["Of the 12.6 that the ions add to the mean permittivity, 10.4 comes from the vibration at 79 cm⁻¹ (kinetic energy 63% Te and 37% Bi) and 1.26 from that at 70 cm⁻¹ (67% Te and 27% Bi). The polar vibrations' mean frequency, weighted by what each adds and taken over inverse squares, is 80 cm⁻¹.", "The lowest optical vibration's kinetic energy is 51% Bi and 49% Te, and the highest one's 99% Si.", "Spin–orbit coupling more than halves the gap in r²SCAN+rVV10, so these values, which leave it out, may be far off.", "With so narrow a gap the electronic permittivity can be far off.", "The structure's symmetry forbids piezoelectricity."]}, "run_times": {"this_property": ["r²SCAN+rVV10 finite-difference Γ-point phonons with their ground state (10 atoms, 81 k-points): 3.1 min on 16 vCPUs (Intel Xeon).", "r²SCAN DFPT permittivity and Born charges with their ground state, 2 runs (10 atoms): 4.5 min (81 k-points, 160-point k-mesh for the field's response in a reduced basis) and 28 min (7×7×7 k-mesh, 12×12×12 k-mesh for the field's response in a reduced basis) on 16 vCPUs.", "Together these used 9.6 vCPU-hours."]}}